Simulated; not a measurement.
{"formula": "YNb2Si2", "space_group": "I4/mmm", "property": "orbital make-up of the electronic states", "method": {"name": "r²SCAN, with Löwdin's projections of the states", "program": "our DFT code", "known_error": "In our tests on 61 crystals, our DFT code and VASP agreed within 0.05 eV on a centre and 1 point on a share nine times in ten, but another choice of orbitals often changes a share by 10 to 60% of itself, and typically moves a centre by 0.1 eV, or by 0.3 for an early metal's d and 0.7 for a metal's p."}, "notes": ["Our DFT code projects the states on free atoms' orbitals, made orthogonal by Löwdin's method, and our own script averages over energy, so counts and shares are approximate.", "A shell's centre is the mean energy of the middle 80% of its filled states, over all its element's atoms, and its marks are the means around their 10% and 90% points. Its count includes its share of the bonds, so a formally empty shell has one too.", "Energies are from the Fermi level, and states are counted down to −17 eV. A shell may have gaps between its marks, so its centre is a mean and needn't be a level. Weight in a distant band can pull a mark far out, and the centre too.", "Densities of states are of both spins, and are converged to about 5%, except beside narrow peaks and in dips. Those at the Fermi level are averaged over about 0.1 eV, so beside a steep edge they take in its tail.", "The rest of the states lies in shells that aren't named, such as most elements' outer s, or in no orbital, as between the atoms. Most metals' empty p shells aren't projected on, so their neighbours' counts and shares take in part of that weight.", "The d shell of Y is wide enough to take in part of the neighbours' states, so its weight in the filled states and at the Fermi level can be too high."], "structure": {"cell": {"a": 4.02, "c": 11.657}, "sites": [["Y", "2a", 0, 0, 0], ["Nb", "4d", 0, 0.5, 0.25], ["Si", "4e", 0, 0, 0.398]], "relaxed_in": "r²SCAN", "starting_structure": "a calculated one from the Open Quantum Materials Database"}, "values": {"filled_shells": {"Y 4d": {"electrons_per_atom": 2.0, "centre_eV": -2.58, "lower_mark_eV": -7.3, "upper_mark_eV": -0.7}, "Nb 4d": {"electrons_per_atom": 4.3, "centre_eV": -2.12, "lower_mark_eV": -5.0, "upper_mark_eV": -0.7}, "Si 3p": {"electrons_per_atom": 3.0, "centre_eV": -3.16, "lower_mark_eV": -5.6, "upper_mark_eV": -1.2}}, "states_at_the_fermi_level_per_eV_per_atom": 0.33, "mean_states_per_eV_per_atom_in_ranges_from_the_fermi_level": {"−1.5 to 0 eV": 0.65, "−0.3 to 0 eV": 0.28, "0 to 0.3 eV": 0.33, "0 to 1.5 eV": 0.5}, "shares_at_the_fermi_level_percent": {"Nb 4d": 54, "Y 4d": 31, "Si 3p": 8, "the rest": 7}, "states_at_the_fermi_level_per_eV_per_atom_of_its_element": {"Y 4d": 0.5, "Nb 4d": 0.45, "Si 3p": 0.069}}, "ground_state": {"method": "r²SCAN", "program": "our DFT code", "energy_above_hull_meV_per_atom": 61, "magnetic_order": "none"}, "notes_on_the_results": {"notes": ["Within 1.5 eV of the Fermi level the density of states, per eV and atom and averaged over about 0.1 eV, is highest (1.03) at the lower end of that range. Within 1.5 eV of the Fermi level it is lowest (0.26) at −0.20 eV."]}, "run_times": {"this_property": ["Our DFT code, r²SCAN single point with density of states (5 atoms, 9×9×9 k-mesh, 17×17×17 k-mesh for the density of states): 25 s on 4 vCPUs (AMD EPYC)."]}}